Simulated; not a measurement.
{"formula": "HfZrTa2Sn2", "space_group": "I4mm", "property": "optical response and colour of a metal", "method": {"name": "r²SCAN", "program": "dft", "known_error": "In our tests on 21 metals, its reflectance near 633 nm missed the measured one by 4 percentage points in the median, but by 19 to 28 in copper, TiN and AuAl₂, and in an earlier test by 38 in VN."}, "notes": ["The spectrum is that of independent particles, without local fields or spin–orbit coupling. The free electrons' damping isn't calculated, but taken as 0.1 eV. The transitions between bands are smeared by 0.1 eV, and their lifetimes, which would smooth peaks and dips, are left out.", "A reflectance is a flat surface's at normal incidence, and the colour is that of its mirror reflection in daylight. They and ε are means over polarisations. The film is free-standing and has that mean ε, and the sunlight is AM1.5G. The sphere is far smaller than the wavelength, and a value for a range is a mean over photon energy.", "The lowest plasmon is taken as the first energy at which ε₁ rises through zero with an ε₂ under 2, or under 5 if that zero is sharp. The strongest peak of energy loss can lie far higher. Over 8 eV ε₁ often grazes zero, so the plasmon can be many eV wide, and another zero could have counted. Its energy hasn't been tested against measurement."], "structure": {"cell": {"a": 4.052, "c": 15.323}, "sites": [["Hf", "2a", 0, 0, 0], ["Zr", "2a", 0, 0, 0.3396], ["Ta", "4b", 0, 0.5, 0.1685], ["Sn", "2a", 0, 0, 0.5308], ["Sn", "2a", 0, 0, 0.8072]], "relaxed_in": "r²SCAN", "starting_structure": "a calculated one from the Open Quantum Materials Database"}, "values": {"unscreened_plasma_energy_of_free_electrons_eV": 3.74, "least_unscreened_plasma_energy_over_polarisations_eV": 3.51, "polarisation_of_plasmon_and_onset": "none, as they are those of the mean ε", "lowest_plasmon_eV": 17.93, "interband_onset_eV": null, "reflectance_percent": {"450 nm": 48, "550 nm": 49, "633 nm": 54, "650 nm": 54}, "permittivity_at_633_nm": {"ε1": 1.1, "ε2": 21}, "interband_ε2": {"0.5 eV": 44, "0.75 eV": 40, "1 eV": 32, "1.25 eV": 26, "1.5 eV": 24, "2 eV": 20, "3 eV": 14, "5 eV": 11}, "colour_CIELAB": {"L*": 76, "a*": 2, "b*": 2, "C*": 3}, "sunlight_absorbed_by_an_opaque_piece_percent": 45, "daylight_through_a_10_nm_film_percent": 25, "width_of_hyperbolic_range_eV": 0.0, "absorption_of_a_small_sphere_in_water_um2_per_um3": {"400 to 700 nm": 15, "700 to 1350 nm": 5.2}, "mean_interband_ε2_from_800_to_2500_nm": 33}, "ground_state": {"method": "r²SCAN", "program": "dft", "energy_above_hull_meV_per_atom": 18, "magnetic_order": "none"}, "notes_on_the_results": {"notes": ["The free electrons' plasma energy is 3.74 eV (3.8 across c and 3.5 along c). The mean ε₁ first rises through zero at 1.13 eV, but with an ε₂ of 29 that is too damped to count as a plasmon. The lowest zero that is sharp, or has little loss, is the plasmon at 17.93 eV.", "Up to 8 eV, the mean ε₂ of the transitions between bands has a local peak of 12 at 6.4 eV. It is already over 1 at 0.3 eV, the lowest energy that is looked at, so no onset is given. A clear window, in which it stays under 1 just above the plasmon, is looked for only where the plasmon lies under 5 eV.", "At 633 nm, by axis, ε is −1.0 + 20i across c and 5.2 + 22i along c. Depending on the polarisation, it reflects 55% across c and 52% along c, a contrast of 3 points.", "The absorption of a small sphere of it in water has no strong, clear peak between 0.5 and 5 eV, but rises to 40 μm² per μm³ by 5 eV. The sphere's plasmon needs ε₁ near −3.5 and a small ε₂.", "From 4.78 eV to 5.83 eV, ε₁ is negative for one polarisation and positive for another, and that is the widest of several such stretches. But to count as hyperbolic it has to be larger in size than ε₂ in both, and no such range is 0.05 eV wide. Within that stretch it comes nearest at 5.52 eV, where ε is −2.5 + 8.8i across c and 1.9 + 6.7i along c."]}, "run_times": {"this_property": ["r²SCAN single point with independent-particle optics (6 atoms, 512 k-points, 104 bands, k·p interpolation between the k-points): 78 s on 4 vCPUs (AMD EPYC)."]}}